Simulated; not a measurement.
{"formula": "Na2H2P2O6·6H2O", "space_group": "C2/c", "property": "dielectric response", "method": {"name": "r²SCAN perturbation theory for the field, and r²SCAN+rVV10 finite displacements for the vibrations, at 0 K", "program": "dft"}, "notes": ["Any group that turns in the real crystal, and would add to the static permittivity, is held here in one orientation.", "The indices and the reflectance, at normal incidence, hold well below the gap and above the vibrations, and the polarisability is by Clausius and Mossotti's relation. A single permittivity is a mean over directions, and the single index and the reflectance follow from the mean electronic permittivity. The principal indices are listed lowest first, and the birefringence is their spread.", "Tensors have x along a and y in the plane of a and b, and a Born tensor is that of the atom at its site's listed position, with a row for each direction of the field. An element's sites are numbered in the structure's order.", "The listed frequencies are harmonic, at Γ and transverse, with each degenerate set given once. Stability away from Γ wasn't calculated.", "The remaining notes are on the crystal's structure and ground state.", "The gap in r²SCAN+rVV10 is typically 20 to 30% too narrow, by our tests."], "caution": "Some of these results are doubtful; see the notes after them.", "values": {"static_permittivity": 4.72, "electronic_permittivity": 2.3, "ionic_permittivity": 2.43, "refractive_index": 1.52, "principal_refractive_indices": [1.507, 1.514, 1.524], "birefringence": 0.017, "reflectance_below_the_gap": 0.042, "electronic_polarisability_Å3_per_formula_unit": 19.2, "static_permittivity_tensor": [[4.12, 0, -0.46], [0, 5.28, 0], [-0.46, 0, 4.77]], "electronic_permittivity_tensor": [[2.27, 0, 0], [0, 2.29, 0], [0, 0, 2.32]], "born_charges_e": [{"site": "Na", "mean": 1.09, "tensor": [[1.15, -0.07, 0.06], [-0.12, 1.04, -0.05], [0, -0.02, 1.08]]}, {"site": "H1", "mean": 0.66, "tensor": [[0.35, 0.14, 0.08], [0.37, 1.26, 0.36], [0.12, 0.32, 0.38]]}, {"site": "H2", "mean": 0.81, "tensor": [[0.39, 0.21, 0.1], [0.56, 1.49, 0.55], [0.21, 0.49, 0.54]]}, {"site": "H3", "mean": 0.59, "tensor": [[0.49, -0.1, -0.36], [-0.1, 0.36, 0.2], [-0.21, 0.14, 0.92]]}, {"site": "H4", "mean": 0.6, "tensor": [[0.41, -0.19, 0.21], [-0.13, 0.62, -0.26], [0.2, -0.41, 0.77]]}, {"site": "H5", "mean": 0.53, "tensor": [[0.9, -0.06, -0.02], [-0.08, 0.4, 0.03], [0, 0.02, 0.29]]}, {"site": "H6", "mean": 0.53, "tensor": [[0.49, -0.13, 0.2], [-0.13, 0.52, -0.18], [0.23, -0.22, 0.58]]}, {"site": "H7", "mean": 0.59, "tensor": [[1.17, -0.14, -0.03], [-0.1, 0.31, 0.04], [0.14, 0.01, 0.29]]}, {"site": "P", "mean": 2.6, "tensor": [[2.52, -0.17, 0.29], [-0.07, 2.71, 0.06], [-0.04, 0.04, 2.57]]}, {"site": "O1", "mean": -1.22, "tensor": [[-1.01, 0.12, 0.11], [0.18, -1.6, -0.08], [-0.07, -0.04, -1.04]]}, {"site": "O2", "mean": -1.59, "tensor": [[-1.44, 0.5, 0.25], [0.46, -1.94, -0.38], [0.35, -0.42, -1.39]]}, {"site": "O3", "mean": -1.48, "tensor": [[-1.22, 0.41, -0.01], [0.31, -2.16, -0.33], [0.08, -0.4, -1.05]]}, {"site": "O4", "mean": -1.63, "tensor": [[-1.76, -0.05, -0.64], [-0.01, -1.07, -0.01], [-0.62, -0.05, -2.07]]}, {"site": "O5", "mean": -1.1, "tensor": [[-1.3, 0.17, -0.14], [0.12, -0.98, 0.08], [-0.25, 0.18, -1.02]]}, {"site": "O6", "mean": -0.98, "tensor": [[-1.14, 0.09, -0.1], [0.1, -0.95, 0.04], [-0.12, 0.06, -0.85]]}], "infrared_active_frequencies_cm-1": [75, 90, 100, 111, 115, 126, 128, 129, 140, 151, 157, 172, 178, 181, 192, 193, 198, 212, 218, 226, 229, 236, 237, 258, 263, 271, 282, 292, 300, 337, 345, 351, 354, 451, 455, 475, 484, 500, 556, 559, 583, 583, 633, 635, 640, 669, 671, 675, 685, 710, 715, 779, 792, 824, 824, 875, 912, 927, 951, 1039, 1049, 1072, 1098, 1145, 1146, 1339, 1340, 1624, 1635, 1656, 1660, 1665, 1667, 2659, 2676, 3247, 3254, 3385, 3391, 3458, 3460, 3473, 3501, 3540, 3545, 3608, 3626], "permittivity_that_each_adds": [0.01, 0.02, 0.0, 0.29, 0.0, 0.02, 0.0, 0.09, 0.03, 0.0, 0.0, 0.02, 0.07, 0.23, 0.0, 0.02, 0.04, 0.0, 0.0, 0.06, 0.04, 0.1, 0.08, 0.11, 0.05, 0.01, 0.0, 0.02, 0.05, 0.05, 0.01, 0.01, 0.01, 0.02, 0.02, 0.04, 0.01, 0.11, 0.03, 0.07, 0.0, 0.14, 0.0, 0.0, 0.0, 0.0, 0.01, 0.06, 0.01, 0.0, 0.0, 0.04, 0.0, 0.0, 0.02, 0.01, 0.02, 0.01, 0.01, 0.03, 0.02, 0.01, 0.02, 0.02, 0.04, 0.0, 0.01, 0.0, 0.0, 0.01, 0.0, 0.0, 0.0, 0.01, 0.06, 0.0, 0.01, 0.01, 0.0, 0.01, 0.0, 0.01, 0.01, 0.0, 0.0, 0.01, 0.0], "other_optical_frequencies_cm-1": [66, 72, 73, 78, 96, 114, 120, 124, 126, 132, 142, 146, 150, 158, 167, 173, 180, 186, 195, 197, 199, 208, 217, 233, 241, 246, 255, 260, 268, 282, 283, 301, 320, 339, 347, 368, 447, 457, 476, 484, 514, 532, 548, 603, 608, 617, 626, 630, 650, 656, 684, 698, 727, 738, 765, 765, 789, 793, 876, 884, 905, 944, 1034, 1068, 1069, 1096, 1152, 1161, 1338, 1340, 1662, 1663, 1699, 1706, 1725, 1727, 2675, 2678, 3235, 3237, 3371, 3372, 3445, 3446, 3460, 3465, 3544, 3546, 3602, 3606], "highest_polar_longitudinal_frequency_cm-1": 3645}, "measured": ["Measured on Na2H2P2O6(H2O)6 (phase not stated): refractive index 1.5041 (single crystal, at 589 nm, greatest principal value).", "Measured on Na2H2P2O6(H2O)6 (phase not stated): refractive index 1.468 (at 589 nm, least principal value)."], "structure": {"cell": {"a": 13.874, "b": 6.867, "c": 12.39, "beta": 115.31}, "sites": [["Na", "8f", 0.2389, 0.1174, 0.2367], ["H", "8f", 0.0076, 0.0206, 0.8886], ["H", "8f", 0.0281, 0.321, 0.6405], ["H", "8f", 0.0615, 0.1567, 1.0005], ["H", "8f", 0.1684, 0.223, 0.5456], ["H", "8f", 0.1744, 0.1321, 0.8981], ["H", "8f", 0.2064, 0.4284, 0.0499], ["H", "8f", 0.2197, 0.3718, 0.4046], ["P", "8f", 0.002, 0.3707, 0.1625], ["O", "8f", 0.0458, 0.1459, 0.9157], ["O", "8f", 0.0599, 0.1927, 0.1485], ["O", "8f", 0.0731, 0.4436, 0.6718], ["O", "8f", 0.11, 0.4007, 0.4329], ["O", "8f", 0.2175, 0.1438, 0.612], ["O", "8f", 0.2357, 0.1247, 0.8791]], "relaxed_in": "r²SCAN+rVV10", "starting_structure": "a measured one from the Crystallography Open Database"}, "ground_state": {"method": "r²SCAN+rVV10", "program": "dft", "energy_above_hull_meV_per_atom": 22, "magnetic_order": "none"}, "notes_on_the_results": {"notes": ["Light that passes straight through the layers has indices of 1.507 and 1.514, which differ by 0.007.", "For a field straight across the layers the static permittivity is 4.77. Of the 2.43 that the ions add to the mean permittivity, 0.29 comes from the vibration at 111 cm⁻¹ (kinetic energy 55% O, 30% Na and 11% P) and 0.23 from that at 181 cm⁻¹ (76% O and 18% Na). The polar vibrations' mean frequency, weighted by what each adds and taken over inverse squares, is 210 cm⁻¹. That leaves out those under 111 cm⁻¹, which together add only 0.04.", "The lowest optical vibration's kinetic energy is 56% O, 20% P and 20% Na, and the highest one's 93% H.", "A proton lies in a short hydrogen bond, which harmonic vibrations describe poorly.", "The structure's symmetry forbids piezoelectricity.", "The remaining notes are on the crystal's structure and ground state.", "Its volume ends 5% smaller than in the measured structure from which it began. The calculation leaves out thermal and zero-point expansion."], "on_the_method": {"known_error": "In our tests against measurements, in r²SCAN, electronic permittivities of main-group and closed-shell compounds were typically 4% too high (65 crystals), and static ones under 20 were 4% off (85, mostly measured at room temperature), but no tested crystal was molecular or hydrogen-bonded."}}, "run_times": {"this_property": ["r²SCAN+rVV10 finite-difference Γ-point phonons with their ground state (60 atoms, 25 k-points): 17 min on 16 vCPUs (Intel Xeon).", "r²SCAN DFPT permittivity and Born charges with their ground state (60 atoms, 25 k-points, further k-points of its own for the field's response): 38 s on 16 vCPUs (Intel Xeon).", "Together these used 4.7 vCPU-hours."]}}